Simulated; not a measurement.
{"property": "capture of carriers at a defect's level", "host": "4H-SiC", "formula": "SiC", "space_group": "P6_3mc", "defect": "Cl on a site of C next to vanadium (V, which isn't a vacancy) on a site of Si", "symbol": "Cl_C–V_Si", "level": "(+2/+1)", "lies_on": "the quasi-cubic site of C and the quasi-cubic site of Si", "series": ["Capture at the levels of Cl_C–V_Si in 4H-SiC", "Capture at the (+2/+1) level of Cl_C in 4H-SiC, alone and with a neighbouring defect", "Capture at the (+2/+1) level of V_Si in 4H-SiC, alone and with a neighbouring defect"], "method": "Every value is calculated by DFT, and not measured, in our plane-wave PAW DFT code. Each is under its method's name: the screened hybrid HSE06; DD-r²SCAN, which is r²SCAN with a share of 1/ε∞ = 0.151 of unscreened exact exchange; the middle-range hybrid HISS; or plain r²SCAN, whose gap is too narrow. The cell has 160 sites, on r²SCAN's lattice, with a shifted 2×2×2 k-mesh and smooth cutoffs centred on 390 eV (HSE06, DD-r²SCAN, HISS and r²SCAN). Each charge's start came from a search of many sites, shapes and spins in r²SCAN and HSE06, on an earlier build. HSE06 relaxed those starts. To find two states that a downhill path joins, one charge's structure is then given the other charge and relaxed. Each method relaxed both states at those spins, and followed each along the line through the minima, with closed shells kept unpolarised. Lower electronic states were searched for at both minima's structures, and not at the other points. The points take a looser SCF tolerance than the default, which moved a test's energy by under 0.2 meV. Where the carrier leaves its orbital on the defect, the difference of the two curves is extended as a straight line. Levels have Kumagai and Oba's correction (Phys. Rev. B 89, 195205), and count from that method's own band edges. The ions beyond the cell are added, as a second vibration that a point charge displaces, to the relaxation energies, Huang–Rhys factors, light, barriers and cross-sections. Cross-sections follow Alkauskas, Yan and Van de Walle (Phys. Rev. B 90, 075202), on each method's anharmonic curves. All take HSE06's electron–phonon coupling with the bands within 26 meV of the edge, uncorrected for the cell's charge, and a point charge's Sommerfeld factor at HSE06's harmonic mean mass. That analysis is by our own code. There is no spin–orbit coupling, dispersion term, vibrational entropy or narrowing of the gap by vibrations.", "lab_check": {"result": "This kind missed most of the marks that were set before it was compared with measurements. Only its levels passed. The figures are HSE06's, mostly for Si, Ge and GaN, and no gate oxide or silicon nitride was checked.", "levels": "Passed in HSE06 and DD-r²SCAN, and missed in the other two. 55 of 57 were found, and missed by 0.13 eV on average (10% of the gap), and by up to 0.67. DD-r²SCAN's missed by 0.13, HISS's by 0.18 and r²SCAN's by 0.28. Differences within a host missed by 0.14 eV, which is 90% of their mean size, though those over 0.2 eV had the right sign in 93% of pairs. The only three in oxides (Ga₂O₃ and ZnO) were all about 0.4 eV too shallow (34 to 71% of their depth). HSE06's gaps of GaN and AlN are 8% too narrow, and the other hybrids' 5 to 16% too wide. Oxides' gaps may be further off.", "relaxation_energies": "Missed. 20 were too large by 0.17 eV on average (53% of the measured mean), as an offset and not a factor, and the other hybrids' were larger still. In GaN about 0.07 eV of that comes from how the measured ones are defined. Changes within a host were good to 28%, and those over 0.1 eV had the right sign in 96% of pairs. Ten phonon energies were 37% too low, largely as they leave out the ions beyond the cell.", "light": "Missed. All 16 energies were too low, by 0.45 eV on average (17%; DD-r²SCAN's missed by 12% and HISS's by 11%) and by up to 1.3 in ZnO, though changes over 0.2 eV within a host all had the right sign. Ten widths in GaN were within 11% on average, but their order was unreliable.", "cross_sections": "Missed badly. 30 of 44 got a value. The 16 that release under three times their relaxation energy were off by a median factor of 10, and by up to 10⁵. The other 14 were off by a median factor of about 6,000, and by up to 10¹⁰ or more, nearly all too low, as were all 7 at attractive centres.", "barriers": "Missed. The cross-sections' own had a value for only 11, which missed by 0.02 eV on average, or as much as their size. Of the 16 classical barriers on the curves, 8 were under 0.1 eV, and the rest were 0.12 to 2.3 eV. So a high barrier or a small cross-section here doesn't show that the real capture is slow."}, "known_error": "A random sample, of 69 levels of 25 defects, was repeated in HSE06 in a cell about twice as large, at one k-point. In gaps over 2 eV the levels moved by 0.3% of the gap on average, the relaxation energies by 1.5% of their mean and the barriers by 5% of theirs. In narrower gaps those were 1.3%, 7% and 27%, the last mostly in a few cases. Cross-sections typically moved under twofold, but at worst by over 10⁵ (in Ge). By the later, fuller set of those repeats, about one in nine distances between the minima, and one in seven Huang–Rhys factors, moved by 10% or more. Searching 26 crossings in all coordinates changed their barriers by about 20% of their mean, and lowered 5 by over 0.1 eV. In a small cell, VASP's HSE06 repeated 172 sums of the two relaxation energies to 0.3% of their mean in the wider gaps, and to 0.5% in the narrower. In one more it ended in another electronic state, and was 55% higher. A barrier that rests on an extended curve is rough. Searching 61 defects again, with three times the random moves, found a lower state at 7 of their 183 stable charges (4%).", "definitions": "Q is the mass-weighted distance along the straight line from the higher charge's minimum (x = 0) to the lower's (x = 1). A charge's relaxation energy is its energy at the other's structure above its own minimum. Its phonon energy is from the cell's curvature along Q about that minimum, and its Huang–Rhys factor counts the phonons in its relaxation. A barrier on the curves is the least classical energy at which the two states meet, with the carrier at its band's edge. Tunnelling or a crossing off the line can make a real activation energy far lower, and a repulsive centre's field adds to it. Marcus's is (released − λ)²/4λ, for the mean relaxation energy λ, where the two are within twofold. A capture is inverted if it releases more than the final charge's relaxation energy. Light's energies are vertical ones, between the level and that band's edge. They're given where they lie in the gap and both charges keep the carrier on the defect, and don't show that it glows. A width is at half height, for a Gaussian. It takes one vibration along the line for all those in the cell, and so is narrower than they would give wherever soft and stiff ones both take part. A cross-section is for direct capture by many phonons alone, into one final structure, and is the coefficient over √(3kT/m), with the density-of-states mass. It leaves out capture through excited or hydrogen-like states, other vibrations, Auger capture and light, so a real one can be far larger. The carrier is taken to be in its band, though many oxides trap holes by themselves. A host's atom between the sites, with an empty site beside it, has sometimes just swung aside by about 1 Å, with its bonds whole. A small v is a vacancy.", "notes_with_values_in_HSE06_unless_they_name_another_method": ["Some of these results are doubtful; see the notes after them."], "band_gap_eV": {"HSE06": 3.14, "DD-r²SCAN": 3.5, "HISS": 3.68, "r²SCAN": 2.61}, "level_above_valence_band_eV": {"HSE06": 2.24, "DD-r²SCAN": 2.34, "HISS": 2.59, "r²SCAN": 1.78}, "distance_between_the_minima_u½Å": {"HSE06": 1.49, "DD-r²SCAN": 1.58, "HISS": 1.6, "r²SCAN": 1.46}, "longest_move_of_an_atom_Å": {"HSE06": 0.26, "DD-r²SCAN": 0.27, "HISS": 0.28, "r²SCAN": 0.25}, "part_of_each_relaxation_energy_from_ions_beyond_the_cell_eV": 0.09, "states": [{"charge": 2, "net_spin_μB": 2, "structure_in_HSE06": "One V lies 0.62 Å from a 4-fold site of Si, with 4 C at 1.98 to 2.41 Å and 1 Cl at 2.35 Å. One Cl lies on a 4-fold site of C, with 3 Si at 2.29 Å and 1 V at 2.35 Å. Those two atoms are 2.35 Å apart.", "relaxation_energy_eV": {"HSE06": 0.64, "DD-r²SCAN": 0.73, "HISS": 0.77, "r²SCAN": 0.63}, "phonon_energy_meV": {"HSE06": 48, "DD-r²SCAN": 49, "HISS": 49, "r²SCAN": 48}, "Huang_Rhys_factor": {"HSE06": 12.0, "DD-r²SCAN": 14.0, "HISS": 15.0, "r²SCAN": 12.0}}, {"charge": 1, "net_spin_μB": 3, "structure_in_HSE06": "One V lies 0.60 Å from a 4-fold site of Si, with 4 C at 1.98 to 2.44 Å and 1 Cl at 2.35 Å. One Cl lies on a 4-fold site of C, with 3 Si at 2.24 to 2.56 Å and 1 V at 2.35 Å. Those two atoms are 2.35 Å apart.", "relaxation_energy_eV": {"HSE06": 0.29, "DD-r²SCAN": 0.41, "HISS": 0.43, "r²SCAN": 0.29}, "phonon_energy_meV": {"HSE06": 40, "DD-r²SCAN": 44, "HISS": 45, "r²SCAN": 39}, "Huang_Rhys_factor": {"HSE06": 5.8, "DD-r²SCAN": 8.1, "HISS": 8.2, "r²SCAN": 5.9}}], "electron_capture": {"reaction": "Cl_C–V_Si(+2) + e⁻ → Cl_C–V_Si(+1)", "centre": "attractive", "energy_released_eV": {"HSE06": 0.9, "DD-r²SCAN": 1.16, "HISS": 1.09, "r²SCAN": 0.82}, "barrier_on_the_curves_eV": {"HSE06": "not found, as the level stops moving", "DD-r²SCAN": "not found, as the level stops moving", "HISS": "not found, as the level stops moving", "r²SCAN": "not found, as the level stops moving"}, "Marcus's_barrier_eV": {"DD-r²SCAN": 0.15, "HISS": 0.1}, "emitted_light_eV": {"HSE06": 0.61, "DD-r²SCAN": 0.75, "HISS": 0.66, "r²SCAN": 0.53}, "absorbed_light_that_frees_the_carrier_eV": {"HSE06": 1.53, "DD-r²SCAN": 1.9, "HISS": 1.85, "r²SCAN": 1.45}, "no_cross_section": "The curves give none."}, "hole_capture": {"reaction": "Cl_C–V_Si(+1) + h⁺ → Cl_C–V_Si(+2)", "centre": "repulsive", "energy_released_eV": {"HSE06": 2.24, "DD-r²SCAN": 2.34, "HISS": 2.59, "r²SCAN": 1.78}, "barrier_rests_on_an_extended_curve_in": "r²SCAN", "Marcus's_barrier_eV": {"DD-r²SCAN": 1.36, "HISS": 1.67}, "emitted_light_eV": {"HSE06": 1.61, "DD-r²SCAN": 1.6, "HISS": 1.83, "r²SCAN": 1.16}, "its_width_at_0_K_eV": {"HSE06": 0.46, "DD-r²SCAN": 0.47, "HISS": 0.48, "r²SCAN": 0.46}, "absorbed_light_that_frees_the_carrier_eV": {"HSE06": 2.53, "DD-r²SCAN": 2.75, "HISS": 3.02, "r²SCAN": 2.07}, "doubts_on_the_cross_section": "In HSE06 the capture releases over three times its relaxation energy, where one vibration gives far too little, and other routes usually take over.", "direct_multiphonon_cross_section_at_300_K_cm²": {"HSE06": "under 1e-24", "DD-r²SCAN": "under 1e-24", "HISS": "under 1e-24", "r²SCAN": 3.8e-23}, "in_HSE06": {"coupling_eV_per_u½Å": 0.0057, "coupling_taken_at": "Cl_C–V_Si(+2)", "Sommerfeld_factor_at_300_K": 0.0028}}, "agreement_between_methods": {"the_level_lies": {"in the gap's upper half": "HSE06, DD-r²SCAN, HISS and r²SCAN"}, "the_electron's_capture_is": {"inverted": "HSE06, DD-r²SCAN, HISS and r²SCAN"}, "the_hole's_capture_is": {"inverted": "HSE06, DD-r²SCAN, HISS and r²SCAN"}, "range_of_λ_among_the_hybrids_as_percent_of_its_mean": 25}, "atoms_in_HSE06": {"orbital_that_takes_the_carrier": "By Löwdin's projections at x = 0.5 and one k-point, which can make like atoms differ, it has 33% on Si2 (mostly p), and 19% on the half of the atoms that is furthest from the defect.", "bonds_and_near_distances_that_change_most_Å_from_+2_to_+1": ["Si2–Cl1 2.291 → 2.555", "Si5–Si2 2.836 → 2.605", "Si6–Si2 2.844 → 2.617", "Si3–Cl1 2.295 → 2.244", "Si1–Cl1 2.290 → 2.245", "Si4–C5 1.897 → 1.869"], "columns": "atom | place at x = 0, in Å from the defect's middle | move to x = 1, in Å | moments at x = 0 and 1, in μB | Bader charges likewise", "nearest_atoms": ["V1 | 0.00 0.00 -1.18 | -0.01 0.01 0.02 | 1.67 1.69 | 1.50 1.50", "Cl1 | 0.00 0.00 1.18 | -0.01 0.00 0.01 | 0.05 0.07 | -0.90 -0.87", "C1 | -1.71 0.98 -1.25 | -0.01 0.01 -0.01 | 0.02 0.02 | -2.65 -2.66", "C2 | 0.00 -1.98 -1.25 | -0.01 0.01 -0.01 | 0.02 0.02 | -2.65 -2.66", "C3 | 1.72 0.99 -1.24 | -0.01 0.00 -0.01 | 0.02 0.02 | -2.66 -2.67", "Si1 | 0.00 2.11 2.06 | -0.01 -0.03 -0.01 | 0.01 0.02 | 2.83 2.84", "Si2 | 1.83 -1.05 2.06 | 0.21 -0.12 0.08 | 0.01 0.28 | 2.83 2.43", "Si3 | -1.84 -1.06 2.06 | 0.03 0.02 -0.02 | 0.01 0.02 | 2.83 2.83", "C4 | 0.00 0.00 -3.58 | 0.00 0.00 -0.01 | 0.02 0.02 | -2.78 -2.79", "C6 | 3.11 0.01 1.33 | 0.02 0.03 -0.02 | 0.00 0.04 | -2.85 -2.92", "Si4 | 0.00 -3.57 1.98 | 0.00 0.01 -0.01 | 0.00 0.02 | 2.86 2.87", "Si5 | 3.10 -3.59 1.97 | -0.01 0.03 0.00 | 0.00 0.08 | 2.85 2.83", "Si6 | 4.67 -0.90 1.97 | -0.03 -0.01 0.00 | 0.00 0.07 | 2.85 2.83"]}, "curves_in_HSE06": {"columns": "x | Q in u½Å | the cell's energy in eV above its own minimum, of Cl_C–V_Si(+2) | of Cl_C–V_Si(+1). Brackets mark a point that the curve leaves out, as one charge's electrons are changing their state there or before it, and a dash one that wasn't obtained.", "points": ["-1.75 | -2.60 | 2.656 | 2.769", "-1.36 | -2.02 | 1.444 | 1.607", "-0.95 | -1.41 | 0.635 | 0.841", "-0.49 | -0.73 | 0.158 | 0.392", "0.00 | 0.00 | 0.000 | 0.200", "0.25 | 0.37 | 0.036 | 0.144", "0.50 | 0.74 | 0.142 | 0.079", "0.75 | 1.11 | 0.313 | 0.023", "1.00 | 1.49 | 0.548 | 0.000", "1.64 | 2.43 | 1.429 | 0.207", "2.06 | 3.05 | 2.245 | 0.628", "2.52 | 3.75 | 3.387 | 1.418", "3.00 | 4.45 | 4.841 | 2.613"]}, "host_crystal": {"primitive_cell_Å": ["3.0779 0.0000 0.0000", "-1.5390 2.6655 0.0000", "0.0000 0.0000 10.0772"], "supercell_matrix": [[0, 4, 0], [2, -1, -1], [-5, -2, 0]], "nearest_image_Å": 12.3, "means_over_directions_in_r²SCAN": {"optical_permittivity": 6.64, "static_permittivity": 10.0, "mean_longitudinal_optical_phonon_meV": 121}, "masses_of_one_band_and_valley_in_HSE06": {"electron": {"density_of_states": 0.35, "harmonic_mean": 0.34}, "hole": {"density_of_states": 1.6, "harmonic_mean": 0.68}}}, "notes_on_the_results": {"notes_with_values_in_HSE06_unless_they_name_another_method": ["In the search for starts Cl_C–V_Si(+1) had another spin within 0.1 eV, so its spin is undecided.", "In HSE06, DD-r²SCAN, HISS and r²SCAN the level stops moving along the line before it reaches the conduction band. An excited state, which an extended curve may follow, or other motions could still take it there, so this doesn't show that electrons are captured slowly.", "In HSE06, DD-r²SCAN, HISS and r²SCAN the carrier moves to other atoms on the way to the conduction band, and the curves follow it. Its first orbital might still reach the band."]}, "run_times": ["HSE06 relaxation and search for lower electronic states in our DFT code, 3 runs (160 atoms): 27 to 30 s each on one H100.", "HSE06 in our DFT code: both charges' relaxations, the points of both curves, and the searches for lower electronic states (160 atoms): 228 s on one H100.", "HSE06 relaxation of the perfect supercell, and band edges in the primitive cell, in our DFT code (160 atoms): 12 s on one H200.", "HSE06 electron–phonon couplings with the band edges in our DFT code (160 atoms): 124 s on one H100.", "DD-r²SCAN in our DFT code: both charges' relaxations, the points of both curves, and the searches for lower electronic states (160 atoms): 308 s on one H100.", "DD-r²SCAN relaxation of the perfect supercell, and band edges in the primitive cell, in our DFT code (160 atoms): 15 s on one H100.", "HISS in our DFT code: both charges' relaxations, the points of both curves, and the searches for lower electronic states (160 atoms): 319 s on one H100.", "HISS relaxation of the perfect supercell, and band edges in the primitive cell, in our DFT code (160 atoms): 33 s on one H200.", "r²SCAN in our DFT code: both charges' relaxations, the points of both curves, and the searches for lower electronic states (160 atoms): 1,435 s on 32 vCPUs (AMD EPYC 9755).", "r²SCAN relaxation of the perfect supercell, and band edges in the primitive cell, in our DFT code (160 atoms): 17 s on 32 vCPUs (AMD EPYC)."]}